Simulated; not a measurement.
{"formula": "CaMgZn2O4", "space_group": "I-42m", "property": "band gap under pressure", "method": {"name": "r²SCAN, from cells of slightly less and more volume with the shape and atoms relaxed, at 0 K", "program": "dft", "known_error": "In our tests of r²SCAN on nine mostly stiff crystals without moments, the gap's dE/d ln V was on average 1.0 eV from the measured one and its dE/dP 7 meV per GPa, though a soft crystal's error per GPa can be many times that."}, "notes": ["The remaining notes are on the crystal's structure and ground state.", "The gap of an oxide of Zn, Cd, In or tetravalent Sn in r²SCAN is often half the real one."], "caution": "Some of these results are doubtful; see the notes after them.", "values": {"gap_slope_with_pressure_meV_per_GPa": null, "gap_slope_with_log_volume_eV": null, "least_direct_gap_slope_with_log_volume_eV": -0.58, "hydrostatic_bulk_modulus_GPa": 88.6}, "structure": {"cell": {"a": 4.887, "c": 8.63}, "sites": [["Ca", "2a", 0, 0, 0], ["Mg", "2b", 0, 0, 0.5], ["Zn", "4d", 0, 0.5, 0.25], ["O", "8i", 0.227, 0.227, 0.3643]], "relaxed_in": "r²SCAN", "starting_structure": "a calculated one from the Alexandria database"}, "ground_state": {"method": "r²SCAN", "program": "dft", "energy_above_hull_meV_per_atom": 115, "band_gap_eV": 2.46, "magnetic_order": "none"}, "notes_on_the_results": {"notes": ["With 2% less and more volume (steps of 0.02 in ln V), and the shape and atoms relaxed, the pressure changes by +1.44 and −2.11 GPa, which is a bulk modulus of 88.6 GPa. Each 1% of volume changes a by −0.35% and c by 1.71%.", "The r²SCAN gap changes by −17 meV when squeezed and by +28 meV when stretched. Those make no single slope. The squeezed side alone gives a dE/d ln V of 0.86 eV and the stretched side 1.42, and neither counts as a result.", "The least direct gap changes by +16 meV when squeezed and by −8 meV when stretched, so its dE/d ln V is −0.58 eV and its dE/dP is 6.5 meV per GPa. The two sides differ, so that slope is rough.", "A slope of under 1 eV in the volume is within the method's error, so even its sign is unsure."]}, "run_times": {"this_property": ["r²SCAN relaxation in a fixed cell, 7 runs (8 atoms, 432 k-points): from 12 s (1 step) to 18 s (3 steps) on 4 vCPUs (AMD EPYC), summing to 1.7 min.", "r²SCAN single point with band energies, 3 runs (8 atoms, 5×5×5 k-mesh): from 6 s (bands at 42 k-points) to 7 s (bands at 39 k-points) on 4 vCPUs (AMD EPYC), summing to 20 s.", "Together these used 8.1 vCPU-minutes."]}}